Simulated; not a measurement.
{"formula": "MnAgAuZn", "space_group": "F-43m", "property": "plasma frequency and Fermi velocity", "method": {"name": "r²SCAN", "program": "The DFT code and BoltzTraP2 26.3.1", "known_error": "In our tests on 28 metals, its plasma frequencies missed the measured ones by 13% in the median and were mostly too high, most of all in the magnets Fe and FeSn, at 1.7 and 2.6 times the measured."}, "notes": ["BoltzTraP2 interpolated the bands from 120 irreducible k-points. The sums over the Fermi surface are at 300 K, without spin–orbit coupling. The plasma frequency is Drude's, unscreened. All electrons are taken to have one mean free path λ, which isn't calculated. Correlations that make electrons heavier are left out.", "These are the figures of the magnetic order that is given, and can change much with that order.", "The remaining notes are on the crystal's structure and ground state.", "r²SCAN can give a metal moments that are too large, or that the real one lacks, and can choose the wrong order."], "structure": {"cell": {"a": 6.343}, "sites": [["Mn", "4a", 0, 0, 0], ["Ag", "4c", 0.25, 0.25, 0.25], ["Au", "4d", 0.75, 0.75, 0.75], ["Zn", "4b", 0.5, 0.5, 0.5]], "relaxed_in": "r²SCAN", "starting_structure": "a calculated one from the Alexandria database"}, "values": {"plasma_frequency_eV": 7.77, "rms_fermi_velocity_1e5_m_per_s": 10.2, "resistivity_times_mean_free_path_1e-16_ohm_m2": 8.92, "spin_polarisation_of_current_percent": 36}, "ground_state": {"method": "r²SCAN", "program": "dft", "energy_above_hull_meV_per_atom": 45, "magnetic_order": "ferromagnetic"}, "notes_on_the_results": {"notes": ["The mean plasma frequency is 6.40 eV for the majority spin and 4.40 eV for the minority spin, which add in squares. In these sums the two spins have 0.13 and 0.22 states per eV and atom, with root-mean-square velocities of 13.8 and 7.32 × 10⁵ m/s. With one relaxation time, the current's spin polarisation is 36%, in favour of the majority spin."]}, "run_times": {"this_property": ["r²SCAN single point with band energies, 2 runs (4 atoms, 16×16×16 k-mesh, spin-polarised): 46 s (bands at 56 k-points) and 53 s (bands at 120 k-points) on 4 vCPUs (Intel Xeon).", "r²SCAN single point with band energies (4 atoms, 16×16×16 k-mesh, bands at 320 k-points, spin-polarised): 18 s on 16 vCPUs (Intel Xeon).", "BoltzTraP2, band interpolation and Boltzmann transport, 2 runs (4 atoms, 7 bands): 13 s (56 irreducible k-points) and 13 s (120 irreducible k-points) on 4 vCPUs (AMD EPYC).", "Together these used 13 vCPU-minutes."]}}